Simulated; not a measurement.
{"step": "H2* + Br* → HBr* + H*", "face": "hexagonal MoSi₂(10-11)", "about": "Part of a network of reactions for the thermal atomic layer deposition of MoSi2 on itself. The slab was cut from the crystal at rev-vdW-DF2's lattice (a = 4.612, c = 6.600 Å), and is 6.8 Å thick, with its lowest 45% of atoms held and Si outermost. In rev-vdW-DF2 it had the lowest surface energy, by only 0.7%, of 24 endings of 6 low-index faces that aren't polar, each in its smallest cell, at chemical potentials midway between those of the film's equilibria with its two neighbouring solids. In rev-vdW-DF2's tests of this slab with Cl, CO and an adatom, a finer k-mesh than the energies' moved an energy of adsorption by up to 0.02 eV (1.5%), a wider cell (where the site was the same) by 0.02 eV (1.3%), and more held layers by 0.03 eV (2.0%), where the percentages are of those energies' mean size. The solid MoSi2 of a cycle's reactions is the usual form, against which this one's static energy is +0.028 eV an atom in rev-vdW-DF2. The film is taken to be this form of the crystal, though it may grow in another, or be amorphous.", "method": "Plane-wave PAW DFT in our DFT code. rev-vdW-DF2 made the structures and vibrations, from starts that learned potentials proposed, and r²SCAN+rVV10, optB88-vdW and RPBE are single points on those structures. optB88-vdW is close kin to rev-vdW-DF2, so their agreement shows little, and RPBE has no dispersion, so it binds large fragments too weakly. A star marks what is adsorbed. Each fragment is alone in its cell on a clean face, where a film that grows is crowded and rough. Energies are electronic, with no zero-point energy unless they say so. The slab is Mo18Si42, with its lowest 27 atoms held, in a cell of 1.07 nm² by 25 Å, with a dipole correction. Its k-mesh is 2×2 shifted for structures and 3×3 for energies, which are extrapolated from a Gaussian smearing of 0.2 eV. Each energy had a search for lower electronic states. rev-vdW-DF2's also tested for a magnet, and the other methods have spin only where it found one. Wavenumbers are with the slab held still, so by the reduced mass the stretch of a bond to one of its atoms is too low, by up to about half where that atom is much the lighter. Reactants and products are each at their lowest found, and apart, from runs that aren't among those timed here. For a metal complex that any cycle doses, a whole silane, H2, O2, O3 and N2O, that is only among the forms in which it lands from the gas. Atoms count as bonded within 1.22 times the sum of their covalent radii plus 0.1 Å, and hollows of different stacking aren't told apart.", "search": "The learned potential PET-MAD began 18 scans and 40 guesses with the bonds half made, and refined the lowest, which it also tried at 24 other places. Another learned potential climbed from 32 copies of the lowest tops. DFT tried 4 of the lowest paths, and a lower one may exist. Moves between sites and conformers are taken to be faster than the step. One calculator jumped between all these structures, which is the likely cause of any warning on its trajectory's energy.", "known_errors": ["Against 15 barriers of small molecules on Ru, Rh, Ir and NiAl, derived from measurements (three are those of functionals that match molecular beams, one of them RPBE), the mean absolute error was 0.41 eV (46% of the mean size) in rev-vdW-DF2, 0.50 (55%) in r²SCAN+rVV10, 0.35 (39%) in optB88-vdW and 0.16 (18%) in RPBE. On average rev-vdW-DF2 put the 7 from the gas 0.56 eV (77%) too low, the 5 splittings on the surface 0.29 eV (31%) too low and the 3 recombinations 0.28 eV (22%) too high. In rev-vdW-DF2, 29 differences between them of over 0.2 eV (0.87 on average) were 58% off, and 86% had the right sign. So rev-vdW-DF2 missed our pass mark (0.2 eV and 25%, with differences under 50% off and 85% right in sign). RPBE met it. Trends between faces are barely tested. No measured case had a halogen, a precursor or a large ligand, or was on Mo or a silicide.", "A random 162 steps were searched again on PET-MAD alone, about three times as hard and from another seed. In rev-vdW-DF2 its top was over 0.1 eV lower (about 14% of a typical barrier) in 24, and that much higher in 11. Only 10 of the lower ones were converged saddles that lead to the products, and those were at most 0.5 eV lower.", "As a test of the program alone, VASP made r²SCAN+rVV10 single points on the same structures for 1099 steps of smaller fragments without spin. Its barriers differed from our DFT code's by a mean 0.004 eV (0.6% of their mean size), and by at most 0.03."], "outcome": "The top is a saddle that was converged on DFT's forces, with a negative curvature along its mode. DFT relaxations from its two sides gave the structures before and after it. Those could stop at 0.05 eV/Å, so either may be a shelf and no true minimum. It's the highest point of a path of several stages, not all of which DFT followed.", "top_above_the_reactants_eV": {"rev-vdW-DF2": 1.25, "r²SCAN+rVV10": 1.29, "optB88-vdW": 1.32, "RPBE": 1.32, "range": "0.07 eV, 5% of their mean size (0.07 eV without RPBE)"}, "reaction_energy_eV": {"rev-vdW-DF2": 0.78, "r²SCAN+rVV10": 0.79, "optB88-vdW": 0.81, "RPBE": 0.66, "range": "0.15 eV, 20% of their mean size (0.03 eV without RPBE)", "signs": "agree"}, "rates": {"about": "By transition-state theory, at kT/h over the highest in free energy of the top and the two sides, with no tunnelling, diffusion or count of equivalent paths. Where two fragments meet, a constant is per site, and is to be multiplied by both coverages. The adsorbate's atoms vibrate harmonically on a rigid slab, with imaginary modes and those under 50 cm⁻¹ raised to that, which understates the entropy of what is loosely bound.", "°C": [200, 300, 400], "forward": {"rev-vdW-DF2_zero_point_change_to_the_top_eV": -0.05, "rev-vdW-DF2_prefactor_over_the_top_at_300_°C_per_s": "2.6e+10", "log10_rate_constant_per_s": {"rev-vdW-DF2": [-2.2, -0.1, 1.3], "r²SCAN+rVV10": [-2.7, -0.6, 1.0], "optB88-vdW": [-3.0, -0.8, 0.8], "RPBE": [-3.0, -0.8, 0.7], "range": [0.8, 0.7, 0.6], "range_without_RPBE": [0.8, 0.7, 0.5]}}, "backward": {"rev-vdW-DF2_zero_point_change_to_the_top_eV": -0.09, "rev-vdW-DF2_prefactor_over_the_top_at_300_°C_per_s": "1.3e+12", "log10_rate_constant_per_s": {"rev-vdW-DF2": [8.0, 8.7, 9.3], "r²SCAN+rVV10": [7.7, 8.5, 9.0], "optB88-vdW": [7.6, 8.4, 9.0], "RPBE": [5.9, 7.0, 7.8], "range": [2.1, 1.7, 1.5], "range_without_RPBE": [0.4, 0.3, 0.3]}}}, "in_rev-vdW-DF2": {"apart": {"H2*": "no bond to the slab", "Br*": "Br to 1 Mo and 1 Si", "HBr*": "no bond to the slab", "H*": "H to 1 Mo and 1 Si"}, "along_the_path": {"before": {"eV_against_the_top_on_the_structures_mesh": -0.93, "parting_H1–H2_Å": 0.85, "forming_H1–Br3_Å": 3.01, "bonded": "H to 1 Mo (×2); Br to 1 Si"}, "top": {"eV_against_the_top_on_the_structures_mesh": 0.0, "parting_H1–H2_Å": 1.08, "forming_H1–Br3_Å": 1.7, "bonded": "H to 1 Mo; Br to 1 Si"}, "after": {"eV_against_the_top_on_the_structures_mesh": -0.46, "parting_H1–H2_Å": 2.82, "forming_H1–Br3_Å": 1.47, "bonded": "H to 1 Mo and 1 Si"}}, "at_the_top": {"bonds_to_the_slab_Å": {"H2–Mo(s)": [2.02], "Br3–Si(s)": [2.7]}, "own_bonds_Å": {"H1–Br3": 1.7}, "bader_charge_e": -0.49, "bader_charges_e": {"H1": 0.22, "H2": -0.37, "Br3": -0.34}, "work_function_eV": {"clean": 5.07, "with_it": 4.97}, "d_band_centre_of_the_bonded_atoms_when_clean_eV": -0.1, "largest_move_of_a_slab_atom_Å": 0.65, "wavenumbers_cm-1": "650i 46 75 119 504 675 800 912 1201", "structure_Å": "H1 0.00 0.00 0.97; H2 -0.48 0.78 0.39; Br3 0.29 -1.43 1.84; Mo(s) 0.36 1.70 -1.20; Si(s) -0.34 -2.40 -0.59"}}, "notes_on_the_results": {"doubts": ["Br* moves an atom of the slab by 0.8 Å, so it doesn't simply lie on the face as that was cut."]}, "run_times": ["a search for a fragment's poses with the learned potential PET-MAD (62 atoms): 110 s on 16 vCPUs (AMD EPYC).", "a search for a step's saddles with the learned potential PET-MAD (63 atoms): 1,458 s on 16 vCPUs (AMD EPYC).", "rev-vdW-DF2 search for a saddle and its ends in our DFT code, with the learned potential PET-MAD choosing the steps, 2 runs (63 atoms): 190 to 756 s each on 16 vCPUs (AMD EPYC, Intel Xeon).", "rev-vdW-DF2 relaxation of a slab in our DFT code (60 atoms): 35 s on 16 vCPUs (Intel Xeon).", "rev-vdW-DF2 single point on a slab in our DFT code, with a search for lower electronic states, 3 runs (60 to 63 atoms): 21 to 159 s each on 16 vCPUs (AMD EPYC, Intel Xeon).", "r²SCAN+rVV10 single point on a slab in our DFT code, with a search for lower electronic states, 2 runs (60 to 63 atoms): 94 to 112 s each on 16 vCPUs (AMD EPYC, Intel Xeon).", "optB88-vdW single point on a slab in our DFT code, with a search for lower electronic states, 2 runs (60 to 63 atoms): 38 to 75 s each on 16 vCPUs (Intel Xeon).", "RPBE single point on a slab in our DFT code, with a search for lower electronic states, 2 runs (60 to 63 atoms): 33 to 49 s each on 16 vCPUs (Intel Xeon).", "searches for saddles and their ends with a learned potential, and not DFT (63 atoms): 19 s on one shared H100.", "rev-vdW-DF2 force constants of an adsorbate by finite differences in our DFT code (63 atoms): 112 s on 16 vCPUs (AMD EPYC)."]}